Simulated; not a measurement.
{"formula": "Na2NpTeO7", "space_group": "Ama2", "property": "Bader charges", "method": {"name": "r²SCAN, with Bader's analysis of the density", "program": "our DFT code", "known_error": "In our tests on over 100 crystals, our DFT code's and VASP's mean charges of an element differed by 0.01 e in the median, and by about 0.3 e at most, in perchlorates, where our DFT code's match a calculation with all the electrons."}, "notes": ["Sites are numbered by element in the order of the structure's list, and are given only where an element's atoms differ by 0.05 e or more.", "A Bader charge is not an oxidation state: in a salt it's usually smaller, and in an alloy it also counts how the atoms share the space.", "Our own script averages the atoms' charges, and gives any maximum of the density on a bond between two like atoms of a non-metal or metalloid to those atoms.", "The values leave out spin–orbit coupling.", "The remaining notes are on the crystal's structure and ground state.", "A partly filled 5f shell has several states in r²SCAN, and a calculation can end in one that is up to 0.1 eV per atom above the lowest, with another gap and another ranking of the magnetic orders.", "The ground state's moments on neptunium are the spins alone, without the orbital moments that spin–orbit coupling brings. The real moments on neptunium, and their order, may be quite different, or they may vanish.", "r²SCAN puts the filled 5f levels of neptunium too high and the empty ones too low, so the real gap may be much wider than r²SCAN's, as it was by 1.5 to 2 eV in our tests of three dioxides.", "With spin–orbit coupling a gap in r²SCAN is usually too narrow, so it needn't be nearer the real one than the gap without.", "r²SCAN can choose the wrong magnetic order, or give one to a crystal that really has none."], "caution": "The crystal's structure or ground state is in some doubt; see the notes after the results.", "values": {"mean_charges_e": {"Na": 0.9, "Np": 2.89, "Te": 3.49, "O": -1.17}, "charges_of_unlike_sites_e": {"O1": -1.29, "O2": -1.02, "O3": -0.98, "O4": -1.23, "O5": -1.22}, "mean_basin_volumes_Å3": {"Na": 8.7, "Np": 14.1, "Te": 8.4, "O": 15.2}}, "structure": {"cell": {"a": 7.505, "b": 10.394, "c": 7.507}, "sites": [["Na", "4a", 0, 0, 0], ["Na", "4b", 0.25, 0.23, 0.2677], ["Np", "4b", 0.25, 0.2397, 0.7554], ["Te", "4a", 0, 0, 0.5242], ["O", "4b", 0.25, 0.0533, 0.529], ["O", "4b", 0.25, 0.1512, 0.9673], ["O", "4b", 0.25, 0.3285, 0.5466], ["O", "8c", 0.0168, 0.3711, 0.2017], ["O", "8c", 0.0454, 0.3785, 0.84]], "relaxed_in": "r²SCAN", "starting_structure": "a guess, made by putting other elements into another crystal's structure, and relaxing or resizing it with learned potentials"}, "ground_state": {"method": "r²SCAN", "program": "our DFT code", "energy_above_hull_meV_per_atom": 0, "magnetic_order": "antiferromagnetic", "kind_of_order_is_decided_in_this_method": false}, "notes_on_the_results": {"notes": ["The remaining notes are on the crystal's structure and ground state.", "The magnetic order is undecided, since the lowest states are too close to rank with confidence.", "The gap depends on the order: in r²SCAN and on the same k-points, another state, with a net moment of 1.0 μB per formula unit, has a gap that is 0.06 eV narrower."]}, "run_times": {"this_property": ["Our DFT code, r²SCAN single point with Bader charges (22 atoms, 128 k-points, spin-polarised): 89 s on 16 vCPUs (Intel Xeon)."]}}